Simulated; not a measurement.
{"property": "capture of carriers at a defect's level", "host": "bixbyite In₂O₃", "formula": "In2O3", "space_group": "Ia-3", "defect": "Ga on a site of In next to a vacancy of In", "symbol": "Ga_In–v_In", "level": "(-2/-3)", "lies_on": "site 2 of In's 2 kinds (6 O at a mean 2.19 Å in the crystal) and site 2 of In's 2 kinds (6 O at a mean 2.19 Å in the crystal)", "method": "Every value is calculated by DFT, and not measured, in our plane-wave PAW DFT code. Each is under its method's name: the screened hybrid HSE06; DD-r²SCAN, which is r²SCAN with a share of 1/ε∞ = 0.232 of unscreened exact exchange; the middle-range hybrid HISS; or plain r²SCAN, whose gap is too narrow. The cell has 160 sites, on r²SCAN's lattice, with one mean-value k-point and smooth cutoffs centred on 510 eV (HSE06 and HISS) and 540 eV (DD-r²SCAN and r²SCAN). Each charge's start came from a search of many sites, shapes and spins in r²SCAN and HSE06, on an earlier build. HSE06 relaxed those starts. To find two states that a downhill path joins, one charge's structure is then given the other charge and relaxed. Each method relaxed both states at those spins, and followed each along the line through the minima, with closed shells kept unpolarised. Lower electronic states were searched for at both minima's structures, and not at the other points. The points take a looser SCF tolerance than the default, which moved a test's energy by under 0.2 meV. Where the carrier leaves its orbital on the defect, the difference of the two curves is extended as a straight line. Levels have Kumagai and Oba's correction (Phys. Rev. B 89, 195205), and count from that method's own band edges. The ions beyond the cell are added, as a second vibration that a point charge displaces, to the relaxation energies, Huang–Rhys factors, light, barriers and cross-sections. Cross-sections follow Alkauskas, Yan and Van de Walle (Phys. Rev. B 90, 075202), on each method's anharmonic curves. All take HSE06's electron–phonon coupling with the bands within 26 meV of the edge, uncorrected for the cell's charge, and a point charge's Sommerfeld factor at HSE06's harmonic mean mass. That analysis is by our own code. There is no spin–orbit coupling, dispersion term, vibrational entropy or narrowing of the gap by vibrations.", "lab_check": {"result": "This kind missed most of the marks that were set before it was compared with measurements. Only its levels passed. The figures are HSE06's, mostly for Si, Ge and GaN, and no gate oxide or silicon nitride was checked.", "levels": "Passed in HSE06 and DD-r²SCAN, and missed in the other two. 55 of 57 were found, and missed by 0.13 eV on average (10% of the gap), and by up to 0.67. DD-r²SCAN's missed by 0.13, HISS's by 0.18 and r²SCAN's by 0.28. Differences within a host missed by 0.14 eV, which is 90% of their mean size, though those over 0.2 eV had the right sign in 93% of pairs. The only three in oxides (Ga₂O₃ and ZnO) were all about 0.4 eV too shallow (34 to 71% of their depth). HSE06's gaps of GaN and AlN are 8% too narrow, and the other hybrids' 5 to 16% too wide. Oxides' gaps may be further off.", "relaxation_energies": "Missed. 20 were too large by 0.17 eV on average (53% of the measured mean), as an offset and not a factor, and the other hybrids' were larger still. In GaN about 0.07 eV of that comes from how the measured ones are defined. Changes within a host were good to 28%, and those over 0.1 eV had the right sign in 96% of pairs. Ten phonon energies were 37% too low, largely as they leave out the ions beyond the cell.", "light": "Missed. All 16 energies were too low, by 0.45 eV on average (17%; DD-r²SCAN's missed by 12% and HISS's by 11%) and by up to 1.3 in ZnO, though changes over 0.2 eV within a host all had the right sign. Ten widths in GaN were within 11% on average, but their order was unreliable.", "cross_sections": "Missed badly. 30 of 44 got a value. The 16 that release under three times their relaxation energy were off by a median factor of 10, and by up to 10⁵. The other 14 were off by a median factor of about 6,000, and by up to 10¹⁰ or more, nearly all too low, as were all 7 at attractive centres.", "barriers": "Missed. The cross-sections' own had a value for only 11, which missed by 0.02 eV on average, or as much as their size. Of the 16 classical barriers on the curves, 8 were under 0.1 eV, and the rest were 0.12 to 2.3 eV. So a high barrier or a small cross-section here doesn't show that the real capture is slow."}, "known_error": "A random sample, of 69 levels of 25 defects, was repeated in HSE06 in a cell about twice as large, at one k-point. In gaps over 2 eV the levels moved by 0.3% of the gap on average, the relaxation energies by 1.5% of their mean and the barriers by 5% of theirs. In narrower gaps those were 1.3%, 7% and 27%, the last mostly in a few cases. Cross-sections typically moved under twofold, but at worst by over 10⁵ (in Ge). By the later, fuller set of those repeats, about one in nine distances between the minima, and one in seven Huang–Rhys factors, moved by 10% or more. Searching 26 crossings in all coordinates changed their barriers by about 20% of their mean, and lowered 5 by over 0.1 eV. In a small cell, VASP's HSE06 repeated 172 sums of the two relaxation energies to 0.3% of their mean in the wider gaps, and to 0.5% in the narrower. In one more it ended in another electronic state, and was 55% higher. A barrier that rests on an extended curve is rough. Searching 61 defects again, with three times the random moves, found a lower state at 7 of their 183 stable charges (4%).", "definitions": "Q is the mass-weighted distance along the straight line from the higher charge's minimum (x = 0) to the lower's (x = 1). A charge's relaxation energy is its energy at the other's structure above its own minimum. Its phonon energy is from the cell's curvature along Q about that minimum, and its Huang–Rhys factor counts the phonons in its relaxation. A barrier on the curves is the least classical energy at which the two states meet, with the carrier at its band's edge. Tunnelling or a crossing off the line can make a real activation energy far lower, and a repulsive centre's field adds to it. Marcus's is (released − λ)²/4λ, for the mean relaxation energy λ, where the two are within twofold. A capture is inverted if it releases more than the final charge's relaxation energy. Light's energies are vertical ones, between the level and that band's edge. They're given where they lie in the gap and both charges keep the carrier on the defect, and don't show that it glows. A width is at half height, for a Gaussian. It takes one vibration along the line for all those in the cell, and so is narrower than they would give wherever soft and stiff ones both take part. A cross-section is for direct capture by many phonons alone, into one final structure, and is the coefficient over √(3kT/m), with the density-of-states mass. It leaves out capture through excited or hydrogen-like states, other vibrations, Auger capture and light, so a real one can be far larger. The carrier is taken to be in its band, though many oxides trap holes by themselves. A host's atom between the sites, with an empty site beside it, has sometimes just swung aside by about 1 Å, with its bonds whole. A small v is a vacancy.", "notes_with_values_in_HSE06_unless_they_name_another_method": ["In this host HSE06 traps a hole with no defect, about 0.12 eV from its band's edge. So a defect binds one only by as much as its level is deeper than that.", "Some of these results are doubtful; see the notes after them."], "band_gap_eV": {"HSE06": 2.6, "DD-r²SCAN": 3.52, "HISS": 3.55, "r²SCAN": 1.67}, "level_above_valence_band_eV": {"HSE06": 2.14, "DD-r²SCAN": 2.74, "HISS": 2.68, "r²SCAN": 1.47}, "distance_between_the_minima_u½Å": {"HSE06": 3.36, "DD-r²SCAN": 3.54, "HISS": 3.77, "r²SCAN": 2.84}, "longest_move_of_an_atom_Å": {"HSE06": 0.21, "DD-r²SCAN": 0.22, "HISS": 0.24, "r²SCAN": 0.18}, "part_of_each_relaxation_energy_from_ions_beyond_the_cell_eV": 0.22, "states": [{"charge": -2, "net_spin_μB": 1, "structure_in_HSE06": "One Ga lies on a 6-fold site of In, with 6 O at 1.90 to 2.12 Å. A 6-fold site of In is empty, 3.46 Å from the Ga.", "relaxation_energy_eV": {"HSE06": 1.09, "DD-r²SCAN": 1.3, "HISS": 1.45, "r²SCAN": 0.56}, "phonon_energy_meV": {"HSE06": 27, "DD-r²SCAN": 27, "HISS": 27, "r²SCAN": 26}, "Huang_Rhys_factor": {"HSE06": 36.0, "DD-r²SCAN": 43.0, "HISS": 49.0, "r²SCAN": 16.0}}, {"charge": -3, "net_spin_μB": 0, "structure_in_HSE06": "One Ga lies on a 6-fold site of In, with 6 O at 1.90 to 2.20 Å. A 6-fold site of In is empty, 3.32 Å from the Ga.", "relaxation_energy_eV": {"HSE06": 1.32, "DD-r²SCAN": 1.4, "HISS": 1.5, "r²SCAN": 1.08}, "phonon_energy_meV": {"HSE06": 31, "DD-r²SCAN": 30, "HISS": 29, "r²SCAN": 32}, "Huang_Rhys_factor": {"HSE06": 39.0, "DD-r²SCAN": 42.0, "HISS": 47.0, "r²SCAN": 30.0}}], "electron_capture": {"reaction": "Ga_In–v_In(-2) + e⁻ → Ga_In–v_In(-3)", "centre": "repulsive", "energy_released_eV": {"HSE06": 0.47, "DD-r²SCAN": 0.78, "HISS": 0.87, "r²SCAN": 0.19}, "barrier_on_the_curves_eV": {"DD-r²SCAN": 0.07, "HISS": 0.07}, "Marcus's_barrier_eV": {"HSE06": 0.11, "DD-r²SCAN": 0.06, "HISS": 0.06, "r²SCAN": 0.12}, "absorbed_light_that_frees_the_carrier_eV": {"HSE06": 1.56, "DD-r²SCAN": 2.08, "HISS": 2.32, "r²SCAN": 0.76}, "direct_multiphonon_cross_section_at_300_K_cm²": {"HSE06": 2.4e-18, "DD-r²SCAN": 1.3e-17, "HISS": 1.3e-17, "r²SCAN": 2.7e-18}, "its_range_among_the_hybrids_in_decades": 0.7, "in_HSE06": {"coupling_eV_per_u½Å": 0.32, "coupling_taken_at": "Ga_In–v_In(-2)", "Sommerfeld_factor_at_300_K": 0.0019, "coefficient_at_300_K_cm³_per_s": 6.1e-11, "cross_section_cm²": {"150 K": 2e-20, "450 K": 2e-17}, "its_activation_energy_near_300_K_eV": 0.15}}, "hole_capture": {"reaction": "Ga_In–v_In(-3) + h⁺ → Ga_In–v_In(-2)", "centre": "attractive", "energy_released_eV": {"HSE06": 2.14, "DD-r²SCAN": 2.74, "HISS": 2.68, "r²SCAN": 1.47}, "barrier_rests_on_an_extended_curve_in": "HSE06, DD-r²SCAN, HISS and r²SCAN", "barrier_on_the_curves_eV": {"r²SCAN": "0.5 to 0.7, by where the extension begins"}, "Marcus's_barrier_eV": {"HSE06": 0.18, "DD-r²SCAN": 0.36, "HISS": 0.24, "r²SCAN": 0.13}, "emitted_light_eV": {"HSE06": 1.04, "DD-r²SCAN": 1.44, "HISS": 1.23, "r²SCAN": 0.91}, "its_width_at_0_K_eV": {"DD-r²SCAN": 0.47, "HISS": 0.5, "r²SCAN": 0.31}, "doubts_on_the_cross_section": "An attractive centre often captures much faster through its hydrogen-like states.", "direct_multiphonon_cross_section_at_300_K_cm²": {"HSE06": 8.8e-16, "DD-r²SCAN": 1e-18, "HISS": 1.2e-16}, "its_range_among_the_hybrids_in_decades": 2.9, "in_HSE06": {"coupling_eV_per_u½Å": 0.0086, "coupling_taken_at": "Ga_In–v_In(-2)", "Sommerfeld_factor_at_300_K": 98.0, "coefficient_at_300_K_cm³_per_s": 4.6e-09, "cross_section_cm²": {"150 K": 3.1e-16, "450 K": 2.3e-15}, "its_activation_energy_near_300_K_eV": 0.06}}, "agreement_between_methods": {"the_level_lies": {"in the gap's upper half": "HSE06, DD-r²SCAN, HISS and r²SCAN"}, "the_lower_barrier_on_the_curves_is": {"the electron's": "HSE06, DD-r²SCAN and HISS"}, "the_electron's_capture_is": {"not inverted": "HSE06, DD-r²SCAN, HISS and r²SCAN"}, "the_hole's_capture_is": {"inverted": "HSE06, DD-r²SCAN, HISS and r²SCAN"}, "range_of_λ_among_the_hybrids_as_percent_of_its_mean": 20}, "atoms_in_HSE06": {"orbital_that_takes_the_carrier": "By Löwdin's projections at x = 0.5 and one k-point, which can make like atoms differ, it has 76% on O3 (mostly p) and 10% on O4 (mostly p), and 1% on the half of the atoms that is furthest from the defect.", "bonds_and_near_distances_that_change_most_Å_from_-2_to_-3": ["In1–O3 2.360 → 2.138", "In2–O3 2.339 → 2.137", "O2–Ga1 2.019 → 2.193", "In2–O11 2.232 → 2.365", "O3–Ga1 2.029 → 1.903", "O12–In1 2.213 → 2.326", "O1–O3 2.819 → 2.898", "O9–O7 3.615 → 3.682", "O9–O1 4.568 → 4.612"], "shortest_distances_between_a_vacancy's_neighbours_Å": ["O–O 2.82 → 2.90 (2.81 in the perfect crystal)", "O–O 3.08 → 3.08 (2.81 in the perfect crystal)", "O–O 3.10 → 3.13 (2.81 in the perfect crystal)", "O–O 3.12 → 3.14 (2.81 in the perfect crystal)", "O–O 3.21 → 3.19 (2.96 in the perfect crystal)", "O–O 3.23 → 3.24 (2.83 in the perfect crystal)"], "columns": "atom | place at x = 0, in Å from the defect's middle | move to x = 1, in Å | moments at x = 0 and 1, in μB | Bader charges likewise", "nearest_atoms": ["Ga1 | 1.30 0.26 1.12 | -0.10 -0.17 -0.07 | 0.00 0.00 | 2.00 1.99", "O1 | 0.31 1.39 -0.04 | 0.00 0.01 0.01 | 0.02 0.00 | -1.28 -1.29", "O2 | 2.41 1.30 2.44 | -0.01 -0.01 -0.01 | 0.00 0.00 | -1.32 -1.32", "O3 | 0.43 -1.40 0.32 | -0.06 -0.07 0.00 | 0.84 0.00 | -0.79 -1.31", "O4 | 2.27 -1.35 1.96 | 0.10 0.00 0.09 | 0.10 0.00 | -1.28 -1.31", "O5 | -0.23 0.79 2.45 | -0.02 -0.03 -0.01 | 0.00 0.00 | -1.32 -1.32", "O6 | 2.85 0.81 -0.21 | -0.01 -0.02 -0.02 | 0.00 0.00 | -1.33 -1.32", "O7 | -0.23 -1.47 -2.71 | -0.01 0.02 -0.05 | 0.01 0.00 | -1.25 -1.26", "O8 | -2.35 0.93 -2.75 | -0.01 0.01 -0.01 | 0.00 0.00 | -1.26 -1.26", "O9 | -2.75 -1.99 -0.18 | -0.03 -0.02 0.02 | 0.01 0.00 | -1.28 -1.29", "O10 | -2.89 1.09 0.27 | -0.02 0.00 0.00 | 0.00 0.00 | -1.30 -1.30", "In1 | -1.33 -2.77 1.08 | 0.09 0.11 -0.02 | 0.01 0.00 | 1.98 1.98", "In2 | 0.90 -2.77 -1.52 | -0.04 0.13 0.11 | 0.01 0.00 | 1.96 1.96", "O11 | 0.12 -4.20 -3.05 | 0.00 0.01 0.01 | 0.00 0.00 | -1.32 -1.32", "O12 | -2.72 -4.16 2.09 | 0.02 0.01 -0.01 | 0.00 0.00 | -1.32 -1.32"]}, "curves_in_HSE06": {"columns": "x | Q in u½Å | the cell's energy in eV above its own minimum, of Ga_In–v_In(-2) | of Ga_In–v_In(-3). Brackets mark a point that the curve leaves out, as one charge's electrons are changing their state there or before it, and a dash one that wasn't obtained.", "points": ["-1.64 | -5.52 | 2.609 | (5.461)", "-1.21 | -4.06 | 1.403 | (4.201)", "-0.79 | -2.66 | 0.599 | 3.045", "-0.38 | -1.28 | 0.140 | 1.971", "0.00 | 0.00 | 0.000 | 1.094", "0.25 | 0.84 | 0.060 | 0.636", "0.50 | 1.68 | 0.240 | 0.292", "0.75 | 2.52 | 0.532 | 0.076", "1.00 | 3.36 | (0.870) | 0.000", "1.34 | 4.51 | (1.072) | 0.156", "1.67 | 5.60 | – | 0.620", "1.98 | 6.66 | – | 1.423", "2.29 | 7.72 | – | 2.628"]}, "host_crystal": {"primitive_cell_Å": ["5.0785 5.0785 5.0785", "5.0785 -5.0785 -5.0785", "-5.0785 5.0785 -5.0785"], "supercell_matrix": [[-1, 1, 0], [-1, -1, -2], [-1, -2, -1]], "nearest_image_Å": 14.4, "means_over_directions_in_r²SCAN": {"optical_permittivity": 4.31, "static_permittivity": 10.5, "mean_longitudinal_optical_phonon_meV": 70}, "masses_of_one_band_and_valley_in_HSE06": {"electron": {"density_of_states": 0.22, "harmonic_mean": 0.22}, "hole": {"density_of_states": 5.0, "harmonic_mean": 4.4}}}, "notes_on_the_results": {"notes_with_values_in_HSE06_unless_they_name_another_method": ["Ga_In–v_In(-2) is never the lowest charge (a negative U), by at least 0.24 eV: -1 and -3 are equal at 2.22 eV from the valence band's edge, though their lowest states and its own aren't all on one kind of site.", "This Ga_In–v_In(-3) lies 0.16 eV above the lowest that was found at that charge, which lies on site 1 of In's 2 kinds (6 O at a mean 2.18 Å in the crystal) and site 2 of In's 2 kinds (6 O at a mean 2.19 Å in the crystal). The level between the two charges' lowest states, which needs a change of site, is at 1.98 eV from the valence band's edge.", "In HSE06 the carrier changes its orbital on the defect between the minima. The curves keep to one orbital, so barriers beyond that change are less sure."]}, "run_times": ["HSE06 relaxation and search for lower electronic states in our DFT code, 4 runs (159 atoms): 22 to 49 s each on one H100.", "HSE06 in our DFT code: both charges' relaxations, the points of both curves, and the searches for lower electronic states (159 atoms): 213 s on one H100.", "HSE06 relaxation of the perfect supercell, and band edges in the primitive cell, in our DFT code (160 atoms): 18 s on one H200.", "HSE06 electron–phonon couplings with the band edges in our DFT code (159 atoms): 248 s on one H100.", "DD-r²SCAN in our DFT code: both charges' relaxations, the points of both curves, and the searches for lower electronic states (159 atoms): 286 s on one H100.", "DD-r²SCAN relaxation of the perfect supercell, and band edges in the primitive cell, in our DFT code (160 atoms): 17 s on one H100.", "HISS in our DFT code: both charges' relaxations, the points of both curves, and the searches for lower electronic states (159 atoms): 387 s on one H100.", "HISS relaxation of the perfect supercell, and band edges in the primitive cell, in our DFT code (160 atoms): 38 s on one H200.", "r²SCAN in our DFT code: both charges' relaxations, the points of both curves, and the searches for lower electronic states (159 atoms): 980 s on 32 vCPUs (AMD EPYC 9755).", "r²SCAN relaxation of the perfect supercell, and band edges in the primitive cell, in our DFT code (160 atoms): 28 s on 32 vCPUs (AMD EPYC)."]}